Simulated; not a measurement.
{"formula": "Sr2CuRuO6", "space_group": "I4/m", "property": "optical response and colour of a metal", "method": {"name": "r²SCAN+U (U = 3 eV on Cu)", "program": "dft", "known_error": "In our tests on 21 metals, its reflectance near 633 nm missed the measured one by 4 percentage points in the median, but by 19 to 28 in copper, TiN and AuAl₂, and in an earlier test by 38 in VN."}, "notes": ["The spectrum is that of independent particles, without local fields or spin–orbit coupling. The free electrons' damping isn't calculated, but taken as 0.1 eV. The transitions between bands are smeared by 0.1 eV, and their lifetimes, which would smooth peaks and dips, are left out.", "A reflectance is a flat surface's at normal incidence, and the colour is that of its mirror reflection in daylight. They and ε are means over polarisations. The film is free-standing and has that mean ε, and the sunlight is AM1.5G. The sphere is far smaller than the wavelength, and a value for a range is a mean over photon energy.", "These are the figures of the magnetic order that is given, and can change much with that order. The plasma energy and colour can be far off if the moments are false.", "The lowest plasmon is taken as the first energy at which ε₁ rises through zero with an ε₂ under 2, or under 5 if that zero is sharp.", "The remaining notes are on the crystal's structure and ground state.", "r²SCAN+U can choose the wrong magnetic order, or give one to a crystal that really has none.", "With a U, an order of the d orbitals can distort a crystal far more than it really does."], "caution": "The crystal's structure or ground state is in some doubt; see the notes after the results.", "structure": {"cell": {"a": 5.344, "c": 8.506}, "sites": [["Sr", "4d", 0, 0.5, 0.25], ["Cu", "2a", 0, 0, 0], ["Ru", "2b", 0, 0, 0.5], ["O", "4e", 0, 0, 0.2728], ["O", "8h", 0.1992, 0.3076, 0]], "relaxed_in": "r²SCAN+U (U = 3 eV on Cu)", "starting_structure": "a calculated one from the Open Quantum Materials Database"}, "values": {"unscreened_plasma_energy_of_free_electrons_eV": 1.48, "least_unscreened_plasma_energy_over_polarisations_eV": 1.3, "polarisation_of_plasmon_and_onset": "across c", "lowest_plasmon_eV": null, "interband_onset_eV": null, "reflectance_percent": {"450 nm": 29, "550 nm": 30, "633 nm": 28, "650 nm": 28}, "permittivity_at_633_nm": {"ε1": 6.3, "ε2": 5.9}, "interband_ε2": {"0.5 eV": 3.4, "0.75 eV": 1.5, "1 eV": 0.97, "1.25 eV": 3.2, "1.5 eV": 5.1, "2 eV": 5.8, "3 eV": 6.4, "5 eV": 6.0}, "colour_CIELAB": {"L*": 61, "a*": -3, "b*": 0, "C*": 3}, "sunlight_absorbed_by_an_opaque_piece_percent": 73, "daylight_through_a_10_nm_film_percent": 52, "width_of_hyperbolic_range_eV": 0.0, "absorption_of_a_small_sphere_in_water_um2_per_um3": {"400 to 700 nm": 16, "700 to 1350 nm": 3.6}, "mean_interband_ε2_from_800_to_2500_nm": 2.6}, "ground_state": {"method": "r²SCAN+U", "program": "dft", "energy_above_hull_meV_per_atom": 15, "magnetic_order": "ferrimagnetic"}, "notes_on_the_results": {"notes": ["The free electrons' plasma energy is 1.48 eV (1.6 across c and 1.3 along c). The plasmon is given for light polarised across c, where the crystal conducts best. That polarisation's ε₁ first rises through zero at 0.66 eV, but with an ε₂ of 2.8 that is too damped to count as a plasmon. With such a loss a zero counts only if its width is under a fifth of its energy, and this one's width is 0.19 eV, which depends on the assumed damping. That polarisation has no plasmon up to 24 eV.", "Up to 8 eV, the mean ε₂ of the transitions between bands has local peaks of 6.8 at 2.4 eV and 6.3 at 5.1 eV. For light polarised across c, the ε₂ of the transitions between bands is already over 1 at 0.3 eV, the lowest energy that is looked at, so no onset is given. But it falls under 1 higher up. Counting only energies below 5 eV, it stays there longest from 0.87 eV, and that stretch ends at 1.09 eV.", "At 633 nm, depending on the polarisation, it reflects 29% across c and 24% along c, a contrast of 6 points by the unrounded values.", "Between 0.5 and 5 eV, a small sphere of it in water absorbs with its most prominent peak at 3.72 eV, where its cross-section for each volume is 38 μm² per μm³ and ε is 0.60 + 3.3i for the polarisation that absorbs most. The sphere's plasmon needs ε₁ near −3.5 and a small ε₂.", "From 0.56 eV to 0.65 eV, ε₁ is negative for one polarisation and positive for another. But to count as hyperbolic it has to be larger in size than ε₂ in both, and no such range is 0.05 eV wide. Within that stretch it comes nearest at 0.61 eV, where ε is −1.6 + 3.3i across c and 1.4 + 2.5i along c.", "The remaining notes are on the crystal's structure and ground state.", "The crystal's relaxation began in space group R-3 with 10 atoms in the primitive cell, and didn't keep that symmetry, though it ended within 0.03 Å of some that it had lacked.", "The Cu and Ru ions lie on a symmetry axis and, by a rough count from the net moment, may have their d level partly filled, and no run started from a Jahn–Teller distortion that alternates from ion to ion. So r²SCAN+U could have missed a gap that needs such a distortion, or an order of the orbitals or charges.", "The crystal comes out as a metal with its U, which suits insulators: a U favours moments, and an order of charges or orbitals that would open a gap can be missed.", "The ground state leaves out spin–orbit coupling, which is strong on Ru, and can change or remove the moments, and with them the order and any gap."]}, "run_times": {"this_property": ["r²SCAN+U single point with independent-particle optics (10 atoms, 9×9×9 k-mesh, 102 bands, k·p interpolation between the k-points, spin-polarised): 50 s on 16 vCPUs (AMD EPYC)."]}}